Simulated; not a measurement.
{"formula": "TlVCl3", "space_group": "P6_3/mmc", "property": "magnetic ordering temperature, exchange couplings and magnons", "method": {"name": "r²SCAN+U+rVV10 (U = 1 eV on V) fit to collinear orders' energies, with a classical Monte Carlo", "program": "The DFT code and UppASD 6.0.2", "known_error": "On oxides and fluorides with a U it was mostly too low, and came within a quarter of the measured ordering temperature for 7 of 9 in our first test but only 1 of 11 in a second, where it gave 0.1 to 2 times the measured one, and it was far too high for a ferromagnetic iodide."}, "notes": ["These values belong to the calculated collinear order, which may well not be the real one, and another order would have others.", "The couplings are from the energies of collinear orders, with the relaxed crystal held. 11 runs were made, in cells of up to 20 atoms. The k-meshes have 24 to 64 points.", "The Curie–Weiss temperature is much rougher than an ordering temperature, and can have the wrong sign where couplings compete.", "A coupling's neighbours are the number of such pairs that an atom of its first site has, on average.", "With the same couplings, quantum spins S would have mean-field and Curie–Weiss temperatures (S + 1)/S times as large as these classical ones.", "With a U the couplings and magnons may still be too strong. Classical spins order too low, which can hide that in the temperature.", "The values leave out spin–orbit coupling.", "The remaining notes are on the crystal's structure and ground state.", "In our tests on five chlorides and bromides, the gap in r²SCAN with a U was up to 1.5 eV too narrow.", "With spin–orbit coupling a gap in r²SCAN+U+rVV10 is usually too narrow, so it needn't be nearer the real one than the gap without.", "r²SCAN+U+rVV10 can choose the wrong magnetic order, or give one to a crystal that really has none."], "caution": "Some of these results are doubtful; see the notes after them.", "structure": {"cell": {"a": 6.887, "c": 5.932}, "sites": [["Tl", "2c", "1/3", "2/3", 0.25], ["V", "2a", 0, 0, 0], ["Cl", "6h", 0.8341, 0.6682, 0.25]], "relaxed_in": "r²SCAN+U+rVV10 (U = 1 eV on V)", "starting_structure": "a calculated one from the Materials Project"}, "values": {"neel_temperature_K": null, "mean_field_temperature_K": 546, "curie_weiss_temperature_K": -580, "model_keeps_the_order": null, "magnon_bandwidth_meV": null, "mean_spins_with_what_they_induce_μB": {"V": 3.0}, "chief_couplings": [{"pair": "V–V", "distance_Å": 2.97, "neighbours": 2, "spins": "opposed", "J_meV": -72.3}, {"pair": "V–V", "distance_Å": 5.93, "neighbours": 2, "spins": "parallel", "J_meV": -2.1}, {"pair": "V–V", "distance_Å": 6.89, "neighbours": 6, "spins": "67% opposed", "J_meV": -0.19}]}, "ground_state": {"method": "r²SCAN+U+rVV10", "program": "dft", "energy_above_hull_meV_per_atom": 0, "magnetic_order": "antiferromagnetic"}, "notes_on_the_results": {"notes": ["They are fitted to E = −Σ J e·e over pairs of unit vectors, so a positive J favours parallel spins. There are 4 couplings, out to 7.5 Å, which take in those of longer bonds. Of the couplings, 1 is too small to tell from none, and taken as none. The fit misses the energies by 0.07 meV per spin, where those energies span 150 meV per spin.", "All of one atom's couplings add up to: V +141 meV. In such a sum each counts as positive where it favours this order. In the model, parallel spins lie 145 meV per spin above this order, with the structure held.", "Cooled in UppASD, the model ends in a spiral or canted state, 0.09 meV per spin below this order. That gain is 0.1% of the cooled state's energy. In that state the V–V pairs at 6.89 Å that are parallel in this order have a mean cosine of −0.50, and the V–V pairs at 6.89 Å that are opposed in this order have a mean cosine of −0.50. The gain is under twice what the fit misses its own energies by, so it doesn't show which state is really lower.", "In a classical Monte Carlo (UppASD) the cooled state orders at 37 K, against 546 K in mean field. Since that state isn't the collinear order that was calculated, only the mean-field figure, which is nearly the same for both, is given as a value. Its couplings of over a twentieth of the strongest join the spins only into chains. The Monte Carlo's figure then rests on what little holds the order together, and on the shape of the sample that was simulated, so it isn't given as a value. Whether and where the real crystal orders would also depend on quantum fluctuations and on the anisotropy, which is left out."]}, "run_times": {"this_property": ["r²SCAN+U+rVV10 single point, 10 runs (spin-polarised): from 19 s (10 atoms, 4×4×4 k-mesh) to 32 s (20 atoms, 32 k-points) on 4 vCPUs (Intel Xeon), summing to 4.6 min.", "r²SCAN+U+rVV10 single point (20 atoms, 24 k-points, spin-polarised): 13 s on 16 vCPUs (Intel Xeon).", "UppASD, classical Heisenberg Monte Carlo temperature scan with the model's ground state and spin waves (4 spins and 20 couplings per cell, supercells of some thousands of spins): 35 s on 16 vCPUs (AMD EPYC).", "Together these used 31 vCPU-minutes."]}}